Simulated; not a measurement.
{"formula": "LaPS4", "space_group": "I4_1/acd", "property": "point defect", "of": {"defect": "Hf on La's site", "site": ["La", "8a", 0, 0.25, 0.375]}, "method": {"name": "HSE06 supercell at one k-point, with the atoms held where r²SCAN+rVV10 left them after a search in PBEsol, and corrected for its size", "program": "VASP 6.6.1, with our DFT code for the band gap and the permittivities, and pydefect 0.10.1 for the correction", "known_error": "Twenty donors' levels were 0.13 eV from measured ones on average, but the eight deeper than 0.1 eV were 0.3 off and the worst 1.2."}, "notes": ["Charges from +1 to −1 were calculated, in a supercell of 48 atoms whose images lie 11.0 Å apart. There, at one mean-value k-point, away from Γ, VASP relaxed eleven defect structures with PBEsol, and then, with r²SCAN+rVV10, the best at each charge that the defect held. A relaxation stops, often at its first step in the second functional, once it is predicted to gain under 4 meV more in the first or 8 meV in the second, and that gain is counted. One that runs out of steps may have up to 50 meV left. The size correction (after Kumagai and Oba) uses a static permittivity of 9.0 to 10.7 by axis. Of two sites it is on the one that is lowest at a charge of +1, by 0.20 eV in PBEsol. Its other charges were started only there, and on another site its levels may differ.", "The remaining notes are on the crystal's structure and ground state.", "The gap in r²SCAN+rVV10 is typically 20 to 30% too narrow, by our tests."], "caution": "Some of these results are doubtful; see the notes after them.", "values": {"host_band_gap_eV": 3.54, "stable_charges": [1, -1], "further_charges_may_be_stable": true, "transition_levels": [{"charges": "+1/-1", "above_valence_band_eV": 2.62, "below_conduction_band_eV": 0.91}]}, "structure": {"origin_choice": 2, "cell": {"a": 11.003, "c": 19.516}, "sites": [["La", "8a", 0, 0.25, 0.375], ["La", "8b", 0, 0.25, 0.125], ["P", "16e", 0.0363, 0, 0.25], ["S", "32g", 0.0703, 0.0017, 0.8356], ["S", "32g", 0.095, 0.112, 0.0018]], "relaxed_in": "r²SCAN+rVV10", "starting_structure": "a calculated one from the Materials Project"}, "ground_state": {"method": "r²SCAN+rVV10", "program": "our DFT code", "energy_above_hull_meV_per_atom": 0, "magnetic_order": "none"}, "notes_on_the_results": {"notes": ["VASP then ran HSE06 on three of the defect's structures and on the perfect cell, with the atoms held. Those are the states that were stable in r²SCAN or might become so, and the hybrid hasn't tested any other charge. The valence-band top is the perfect cell's highest level, moved by r²SCAN's step from its k-point to the true top, and the gap of 3.5 eV is HSE06's by our DFT code.", "As the Fermi level rises through the gap, the defect's charge goes from +1 to −1. (+1/−1) lies 2.62 eV above the valence-band top and 0.91 eV below the conduction-band bottom. It takes more than one electron at once, but there the charge 0 lies 0.09 eV higher, so near that a negative U isn't shown.", "Counting from the valence-band top, the study from r²SCAN+rVV10's energies, in the same gap, has (+1/−1) at 2.55 eV.", "At a charge of +1, it has 8 S at 2.64 to 2.89 Å, where La had 8 S at 2.94 to 3.09 Å. At a charge of −1, it has 7 S at 2.36 to 2.89 Å, where La had 8 S at 2.94 to 3.09 Å (of which 1 S is now 4.09 Å away), and lies 0.5 Å off the site, and 3 S atoms have moved 0.7 to 0.8 Å off their sites.", "Where Hf has a partly filled d or f shell, its levels are less sure, since its structures and spins are r²SCAN's, and a hybrid too can misplace such a shell. Much of the conduction-band bottom lies on La, whose 4f levels r²SCAN+rVV10 misplaces, so the defect's levels are less sure than usual.", "Places off the site weren't searched at a charge of +1, and so small an ion may lie lower at one. Only the nearest neighbours are listed, so longer bonds may be left out.", "HSE06 often makes so wide a gap too narrow, by a few tenths of an eV or, in the widest, by over 2 eV, so levels may lie further from one edge or both than is given, and one just inside the true gap may be missed.", "The remaining notes are on the crystal's structure and ground state.", "Learned potentials relaxed some other structures of this formula and put them higher, and DFT didn't calculate them, so one may still be lower."]}, "run_times": {"this_property": ["Our DFT code, r²SCAN single point (48 atoms, 2×2×2 k-mesh): 24 s on 4 vCPUs (AMD EPYC).", "Our DFT code, r²SCAN single point (48 atoms, 32 k-points): 17 s on 16 vCPUs (AMD EPYC).", "Our DFT code, r²SCAN single point with band energies, 4 runs (48 atoms): from 15 s (2×2×2 k-mesh, bands at 11 k-points) to 32 s (2×2×2 k-mesh, bands at 32 k-points) on 16 vCPUs (AMD EPYC), summing to 81 s.", "Our DFT code, HSE06 single point with band energies (48 atoms, 9 k-points, bands at 2 k-points): 6.1 min on 32 vCPUs (AMD EPYC).", "Our DFT code, r²SCAN DFPT Γ-point phonons, permittivity and Born charges with their ground state (48 atoms, 16 k-points, further k-points of its own for the field's response): 2.8 min on 16 vCPUs (AMD EPYC).", "pydefect, finite-size charge corrections, 12 runs: 2 to 3 s each on 4 vCPUs (AMD EPYC), summing to 26 s.", "Its runs, timed or not, include those on the perfect crystal, and the semilocal search for the defect's structures."]}}